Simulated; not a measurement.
{"material": "amorphous SiO₂/largely crystalline HfO₂ with an oxide layer of 75% Na and 25% Ga", "family": "dipole layers between amorphous silica and largely crystalline hafnia", "design": {"dopant": "Ga", "codopant": "Na", "share": 75}, "added_cations_1e14_per_cm2": {"Ga": 1.81, "Na": 5.44}, "method": "Learned potentials made this structure. NEP89 quenched the two films, and PET-MAD relaxed them, and then, with every mass set to 25 u, melted the middle of the stack at 5000 K, held it at 3200 K for 4.5 ps, cooled it to 1400 K in 9 ps and then to 100 K, and relaxed it. r²SCAN at 500 eV (PAW, Γ point, dipole correction) then relaxed it for up to 12 steps, towards 0.12 eV/Å. Atoms tagged 0 stayed where the potentials put them, and those tagged 2 moved as one body. The undoped stacks' and crystalline oxides' values were calculated beforehand in the DFT code, with the same PAW files. A threshold shift is the vacuum step of a blank, which is the same stack with a layer of HfO₂, less this stack's.", "check_against_measurements": "This method missed its check: for six elements, differences between mean shifts were 0.32 V off, where 0.25 was allowed and predicting no change gives 0.44. That supports a large change's direction, and not its size. The other quantities are unchecked. No measured shift was compared for Ga. No measured shift was compared for Na.", "limits": "There is no silicon channel, gate metal or fixed charge, and the layer was put at the interface by hand. The potentials have no explicit long-range electrostatics. PET-MAD's energies favour large dipoles more than r²SCAN's do, so it probably exaggerates differences between layers. The slab's free faces can set its gap. The melt's height is fixed by an assumed volume for each oxide, which the added thickness mostly repeats.", "note": "This is one small glass. Its step scatters from glass to glass by 0.6 to 1.2 V, depending on the layer, so only the mean of many is a prediction. A state's shares are as the DFT code divides it among the atoms, and another division would give other shares.", "zero_of_the_shifts": "The blank only adds HfO₂ to HfO₂, which should shift nothing, yet its vacuum step lies 0.26 ± 0.05 V from that of the stack with no layer, for an unknown cause. So the zero of these shifts is unsure by about that much, and those from the blank were mostly more negative than the measured ones.", "threshold_shift_of_all_cells_V": {"mean": -1.174, "standard_error": 0.081, "cells": 125, "mean_from_the_stack_with_no_layer": -0.91}, "r2SCAN": {"vacuum_step_hafnia_less_silica_eV": -1.189, "slab_gap_eV": 4.051, "highest_filled_state_shares": {"Si": 0.0, "O": 0.96, "Hf": 0.04, "Na": 0.0, "Ga": 0.0}, "lowest_empty_state_shares": {"Si": 0.04, "O": 0.54, "Hf": 0.21, "Na": 0.13, "Ga": 0.08}, "threshold_shift_V": -0.215, "largest_force_left_eV_per_angstrom": 0.116, "dopants": {"Ga": {"effective_coordination_number": 3.94, "oxygen_bond_angstrom": 1.863, "share_of_its_oxygens_on_Si": 0.43, "share_of_its_oxygens_on_Hf": 0.57}, "Na": {"effective_coordination_number": 3.95, "oxygen_bond_angstrom": 2.397, "share_of_its_oxygens_on_Si": 0.74, "share_of_its_oxygens_on_Hf": 0.42}}, "Si_O_Si_bridges": 44, "oxygens_on_one_Si": 9, "O_O_bonds": 0}, "structure_from_the_learned_potentials": {"cell_angstrom": [10.5, 10.5, 28.0], "elements": "Si O Si O O Si Si O Si O O O O Si O Si O O O O Si O Si O O Si Si Si O O O O Si O O Si O O O Si O O O Si O Si O O O O O O O Si Si O O O O O O O Si Si Si O Si O O Si O O O Hf O O O Hf Hf O Hf O O O O O O O O O O Hf O O O Hf O O O Hf O O O O O Hf O O O Hf O Hf O Hf Hf O Hf O O O O O Hf Hf O Hf Hf O O O Hf O Hf Hf O O Hf O O O Hf O Hf Hf Na Ga O Na Na Na O Na O Na O O Ga O", "tags": "00001100011011111111101000011110101011010100110101001100111000000000110012211121221212212221111111212211222122122122121112221111221221122122211111111111111111", "positions_angstrom": [[4.75, 7.036, 8.574], [2.42, 5.132, 5.828], [0.911, 1.338, 6.093], [9.968, 1.146, 5.324], [8.544, 0.468, 11.848], [7.257, 5.442, 9.387], [4.015, 5.354, 6.206], [6.361, 6.863, 8.784], [9.177, 10.267, 5.757], [10.059, 7.682, 9.557], [6.014, 10.156, 11.524], [8.077, 5.046, 7.926], [9.228, 4.387, 12.614], [4.634, 0.512, 11.211], [5.781, 4.772, 9.985], [0.149, 8.134, 13.288], [3.038, 4.549, 10.269], [9.432, 7.948, 12.18], [4.65, 0.951, 9.624], [1.76, 8.922, 9.71], [1.715, 4.807, 9.327], [4.184, 5.686, 7.814], [1.877, 9.447, 11.244], [8.884, 2.545, 8.039], [4.571, 6.675, 5.417], [6.017, 2.934, 6.18], [1.333, 4.062, 6.421], [7.446, 10.397, 10.751], [1.544, 8.329, 12.379], [8.816, 4.448, 15.383], [3.851, 9.618, 15.529], [9.097, 10.41, 7.397], [9.554, 3.99, 11.062], [2.568, 8.235, 5.437], [4.618, 1.716, 12.287], [8.727, 3.839, 7.065], [0.9, 0.201, 11.678], [7.146, 1.014, 9.612], [7.56, 3.459, 5.976], [8.887, 7.709, 10.642], [10.188, 4.301, 6.428], [4.666, 5.493, 12.269], [1.618, 2.688, 5.587], [0.97, 7.788, 8.789], [1.704, 6.364, 8.851], [10.021, 0.94, 11.253], [4.386, 8.223, 7.513], [10.252, 2.498, 11.354], [6.209, 0.022, 7.432], [9.827, 0.511, 9.72], [0.701, 8.116, 7.255], [10.209, 9.089, 5.236], [0.347, 4.639, 10.234], [4.411, 5.395, 10.712], [6.171, 10.5, 5.802], [0.667, 1.459, 7.692], [8.037, 6.373, 10.553], [7.917, 8.96, 10.282], [4.152, 6.957, 10.099], [5.818, 1.536, 5.341], [7.659, 10.104, 5.227], [1.819, 3.884, 7.943], [4.148, 8.184, 5.891], [5.887, 1.155, 8.542], [1.2, 8.951, 5.951], [4.926, 4.071, 5.788], [9.696, 1.158, 8.283], [5.078, 9.391, 5.301], [8.175, 3.997, 10.229], [5.426, 9.37, 15.324], [1.77, 10.483, 5.962], [5.759, 2.565, 7.751], [10.115, 4.22, 17.64], [4.32, 2.534, 22.349], [0.32, 9.538, 20.761], [6.88, 4.188, 19.092], [1.074, 1.918, 16.451], [7.051, 0.818, 17.048], [6.986, 7.784, 21.246], [9.516, 8.965, 18.499], [4.323, 6.032, 22.348], [3.177, 0.784, 22.771], [3.081, 2.408, 17.996], [5.619, 7.782, 22.719], [9.608, 7.143, 16.537], [0.322, 6.036, 20.76], [5.571, 9.536, 20.762], [8.803, 1.893, 17.019], [0.367, 4.284, 22.715], [8.096, 2.534, 20.957], [8.099, 6.034, 20.955], [5.006, 9.419, 18.655], [6.806, 0.553, 19.014], [10.336, 9.431, 14.202], [6.849, 7.893, 19.081], [5.946, 6.048, 18.66], [6.167, 0.364, 14.99], [1.149, 9.94, 16.61], [8.427, 4.284, 22.768], [2.693, 6.048, 18.41], [5.568, 2.535, 20.762], [3.178, 7.785, 22.77], [9.502, 1.711, 14.223], [1.696, 7.661, 19.116], [0.317, 2.533, 20.758], [9.572, 2.533, 22.345], [3.176, 4.285, 22.773], [4.365, 7.367, 18.384], [5.618, 4.283, 22.718], [9.575, 9.533, 22.349], [6.386, 2.815, 16.991], [9.571, 6.033, 22.346], [0.37, 0.785, 22.718], [8.175, 8.171, 17.411], [1.735, 4.284, 21.245], [2.848, 9.535, 20.958], [2.98, 0.783, 16.62], [5.571, 6.034, 20.761], [6.134, 9.133, 16.881], [7.318, 5.993, 17.218], [4.41, 4.734, 18.262], [8.429, 0.786, 22.773], [4.322, 9.534, 22.347], [6.985, 0.784, 21.247], [5.907, 8.245, 14.317], [0.927, 9.453, 18.592], [10.087, 0.571, 15.706], [6.684, 3.068, 13.829], [2.846, 2.535, 20.96], [2.849, 6.033, 20.959], [5.03, 2.778, 18.54], [5.618, 0.786, 22.72], [1.735, 0.783, 21.243], [0.004, 5.678, 15.831], [3.133, 9.824, 18.252], [8.097, 9.534, 20.965], [1.737, 7.784, 21.244], [4.926, 0.848, 17.546], [8.428, 7.781, 22.772], [0.369, 7.785, 22.717], [6.984, 4.284, 21.244], [1.831, 4.391, 19.158], [8.163, 3.952, 17.284], [1.018, 2.744, 18.328], [6.054, 5.656, 14.032], [8.56, 3.255, 13.932], [0.423, 6.794, 14.18], [6.4, 3.328, 11.56], [2.124, 8.143, 15.509], [7.965, 9.623, 13.778], [8.448, 9.923, 16.254], [4.819, 7.926, 12.241], [3.414, 9.958, 11.47], [2.455, 2.463, 13.038], [1.154, 0.88, 19.126], [1.844, 5.974, 16.641], [5.316, 1.866, 14.152], [3.706, 1.894, 15.015]]}, "structure_after_r2SCAN": {"cell_angstrom": [10.5, 10.5, 28.0], "elements": "Si O Si O O Si Si O Si O O O O Si O Si O O O O Si O Si O O Si Si Si O O O O Si O O Si O O O Si O O O Si O Si O O O O O O O Si Si O O O O O O O Si Si Si O Si O O Si O O O Hf O O O Hf Hf O Hf O O O O O O O O O O Hf O O O Hf O O O Hf O O O O O Hf O O O Hf O Hf O Hf Hf O Hf O O O O O Hf Hf O Hf Hf O O O Hf O Hf Hf O O Hf O O O Hf O Hf Hf Na Ga O Na Na Na O Na O Na O O Ga O", "tags": "00001100011011111111101000011110101011010100110101001100111000000000110012211121221212212221111111212211222122122122121112221111221221122122211111111111111111", "positions_angstrom": [[4.75, 7.036, 8.574], [2.42, 5.132, 5.828], [0.911, 1.338, 6.093], [9.968, 1.146, 5.324], [8.524, 0.441, 11.809], [7.234, 5.437, 9.367], [4.015, 5.354, 6.206], [6.361, 6.863, 8.784], [9.177, 10.267, 5.757], [10.058, 7.631, 9.53], [5.998, 10.112, 11.435], [8.077, 5.046, 7.926], [9.34, 4.482, 12.466], [4.632, 0.482, 11.115], [5.752, 4.77, 9.946], [0.153, 8.128, 13.096], [3.024, 4.55, 10.268], [9.365, 7.975, 12.084], [4.609, 0.888, 9.529], [1.736, 9.0, 9.607], [1.737, 4.835, 9.292], [4.184, 5.686, 7.814], [1.866, 9.508, 11.138], [8.884, 2.545, 8.039], [4.571, 6.675, 5.417], [6.017, 2.934, 6.18], [1.333, 4.062, 6.421], [7.441, 10.388, 10.695], [1.521, 8.321, 12.18], [8.838, 4.494, 15.078], [3.901, 9.646, 15.161], [9.097, 10.41, 7.397], [9.564, 4.03, 10.928], [2.568, 8.235, 5.437], [4.65, 1.749, 12.1], [8.727, 3.839, 7.065], [0.926, 0.272, 11.612], [7.124, 1.07, 9.624], [7.56, 3.459, 5.976], [8.841, 7.714, 10.552], [10.188, 4.301, 6.428], [4.658, 5.491, 12.253], [1.618, 2.688, 5.587], [0.97, 7.788, 8.789], [1.757, 6.396, 8.842], [9.997, 0.96, 11.236], [4.386, 8.223, 7.513], [10.201, 2.523, 11.171], [6.209, 0.022, 7.432], [9.795, 0.481, 9.709], [0.701, 8.116, 7.255], [10.209, 9.089, 5.236], [0.329, 4.684, 10.106], [4.402, 5.386, 10.702], [6.171, 10.5, 5.802], [0.667, 1.459, 7.692], [7.994, 6.378, 10.536], [7.906, 8.976, 10.151], [4.149, 6.952, 10.09], [5.818, 1.536, 5.341], [7.659, 10.104, 5.227], [1.819, 3.884, 7.943], [4.148, 8.184, 5.891], [5.887, 1.155, 8.542], [1.2, 8.951, 5.951], [4.926, 4.071, 5.788], [9.696, 1.158, 8.283], [5.078, 9.391, 5.301], [8.145, 4.023, 10.168], [5.476, 9.386, 14.996], [1.77, 10.483, 5.962], [5.759, 2.565, 7.751], [10.148, 4.225, 17.305], [4.38, 2.575, 21.952], [0.379, 9.578, 20.364], [6.931, 4.229, 18.71], [1.139, 1.958, 16.085], [7.102, 0.844, 16.685], [7.045, 7.825, 20.849], [9.575, 9.054, 18.102], [4.382, 6.074, 21.951], [3.236, 0.826, 22.374], [3.142, 2.452, 17.637], [5.678, 7.823, 22.321], [9.662, 7.12, 16.269], [0.381, 6.077, 20.363], [5.63, 9.577, 20.365], [8.842, 1.922, 16.607], [0.426, 4.325, 22.318], [8.155, 2.575, 20.56], [8.158, 6.075, 20.558], [5.056, 9.451, 18.292], [6.894, 0.597, 18.646], [10.366, 9.442, 13.977], [6.922, 7.916, 18.698], [5.994, 6.091, 18.257], [6.216, 0.373, 14.661], [1.217, 9.976, 16.242], [8.486, 4.325, 22.371], [2.759, 6.08, 18.049], [5.627, 2.576, 20.365], [3.238, 7.826, 22.373], [9.708, 1.769, 13.85], [1.754, 7.693, 18.725], [0.376, 2.574, 20.361], [9.631, 2.574, 21.948], [3.235, 4.326, 22.376], [4.427, 7.409, 17.994], [5.677, 4.324, 22.321], [9.634, 9.574, 21.952], [6.424, 2.845, 16.612], [9.63, 6.074, 21.949], [0.429, 0.826, 22.32], [8.238, 8.219, 17.051], [1.794, 4.325, 20.848], [2.908, 9.576, 20.561], [3.029, 0.812, 16.285], [5.63, 6.074, 20.364], [6.174, 9.165, 16.54], [7.322, 6.003, 16.796], [4.459, 4.769, 17.905], [8.488, 0.827, 22.376], [4.382, 9.575, 21.95], [7.044, 0.825, 20.85], [6.003, 8.232, 14.046], [0.995, 9.484, 18.217], [10.147, 0.594, 15.364], [6.802, 3.036, 13.553], [2.905, 2.576, 20.563], [2.908, 6.074, 20.561], [5.076, 2.816, 18.164], [5.678, 0.827, 22.323], [1.794, 0.824, 20.846], [0.058, 5.661, 15.558], [3.19, 9.851, 17.884], [8.156, 9.576, 20.568], [1.796, 7.825, 20.847], [4.982, 0.878, 17.218], [8.487, 7.822, 22.375], [0.428, 7.826, 22.32], [7.044, 4.325, 20.847], [1.878, 4.435, 18.773], [8.187, 3.974, 16.941], [1.092, 2.779, 17.959], [6.313, 5.686, 13.82], [8.652, 3.261, 13.672], [0.468, 6.785, 13.934], [6.409, 3.192, 11.33], [2.216, 8.135, 15.174], [7.985, 9.449, 13.563], [8.478, 9.944, 15.88], [4.781, 7.9, 12.146], [3.406, 9.96, 11.414], [2.489, 2.542, 12.873], [1.235, 0.914, 18.729], [1.923, 5.982, 16.292], [5.39, 1.908, 13.902], [3.786, 1.959, 14.753]]}, "run_times": ["melt and quench of 2 cells with the learned potential PET-MAD, 64 runs (158 atoms): 2,685 to 6,241 s each on 4 vCPUs (AMD EPYC, Intel Xeon).", "r²SCAN relaxation, 125 runs (158 atoms): 138 to 780 s each on 16 vCPUs (AMD EPYC, Intel Xeon).", "HSE06 single point, 4 runs (158 atoms): 514 to 1,085 s each on 16 vCPUs (AMD EPYC, Intel Xeon)."]}